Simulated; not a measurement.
{"material": "amorphous As₈Ge₈Sb₅Se₇₉", "family": "infrared chalcogenide glasses", "design": {"base": "Se", "second": "Ge", "second_percent": 8, "third": "As", "third_percent": 8, "fourth": "Sb", "fourth_percent": 5}, "nominal_atomic_percent": {"As": 8.0, "Ge": 8.0, "Sb": 5.0, "Se": 79.0}, "method": "A learned potential (a NEP) cooled 6 melts of about 100 atoms (starting temperature 1200 K) at 0.7 K/ps, under 0.3 GPa, and another, PET-MAD, annealed them. r²SCAN+rVV10 then relaxed each glass's atoms and volume at 0 K. The melts were cooled under a load, which was chosen to bring six trial glasses near their measured densities. So fast a quench leaves more disorder than a real glass has, and the composition may really crystallise or unmix. VASP then calculated the cells in r²SCAN+rVV10 at one k-point, without spin. A cell counts as relaxed if no force is over 0.15 eV/Å. A learned potential proposes how the ions follow a strain or a field, and directions in which it slides are pinned. That can leave one cell's modulus a fifth too high. The moduli are Voigt's averages, an upper bound. Neighbours are counted within 0.4 Å of the sum of their covalent radii but not across four-membered rings, and their means are over the atoms. The mean bond length averages each kind of bond's median. The formation energy is from the elements' crystals and molecules, whose runs had their own cutoff and k-meshes, with no correction. The electrons' responses are plain r²SCAN's. The spectrum is of independent electrons on a finer mesh, with the empty bands raised by HSE06's shift. Tauc's line is fitted where α is 100,000 to 400,000 per cm. The index is at 1550 nm, from that spectrum alone. The index leaves out the defects' absorption, below the Tauc gap or under 0.25 eV in r²SCAN. A nearly gapless cell's index can be a fifth from the others'.", "check_against_measurements": {"summary": "Against measurements on chalcogenide films and glasses, this method's mean error, and its root-mean-square error in a change, were: density 3% low and 4% (32 cases, and 1 with no value); Young's modulus 14% low and 20% (32 cases); index 7% high and 11% (18 cases); dielectric constant κ 4% high and 24% (8 cases, and 2 with no value); Tauc gap 22% low and 29% (27 cases). Over amorphous materials of all sorts, they were 1% high and 2% for 50 bond lengths, and 1% high and 13% for 53 coordination numbers. Between like materials the Tauc gap did no better than predicting no change. There were too few cases to judge dielectric constant κ. No formation energy or thermal conductivity was compared.", "properties": {"density": {"bar": "met", "least_change_taken_as_resolved": "10%"}, "Young's modulus": {"bar": "missed, with an error in a change of 20%, against a bar of 13% and 44% for predicting no change", "least_change_taken_as_resolved": "22%"}, "refractive index": {"bar": "missed, with an error in a change of 11%, against a bar of 3.5% and 22% for predicting no change", "least_change_taken_as_resolved": "13%"}, "mean bond length": {"bar": "missed, with an error in a change of 2.7% among films, against a bar of 2% and 22% for predicting no change", "least_change_taken_as_resolved": "4%"}, "mean coordination number": {"bar": "missed, with an error in a change of 13% (15% among films), against a bar of 10% and 69% for predicting no change", "least_change_taken_as_resolved": "17%"}}, "failed": {"Tauc gap, between like materials": "an error in a change of 29%, against a bar of 9% and 24% for predicting no change"}}, "remarks": ["Tauc's line is fitted to the cells' mean r²SCAN spectrum of independent electrons, raised by that much, where α is 100,000 to 400,000 cm⁻¹."], "density_g_per_cm3": {"mean": 4.403, "standard_error": 0.027, "cells": 6}, "youngs_modulus_gpa": {"mean": 14.096, "standard_error": 0.818, "cells": 6}, "refractive_index": {"mean": 2.703, "standard_error": 0.023, "cells": 4}, "static_dielectric_constant": {"mean": 9.662, "standard_error": 0.267, "cells": 3}, "tauc_gap_ev": {"mean": 1.543, "standard_error": 0.04, "cells": 4}, "mean_coordination": {"mean": 2.304, "standard_error": 0.004, "cells": 6}, "mean_bond_length_angstrom": {"mean": 2.418, "standard_error": 0.001, "cells": 6}, "formation_energy_ev_per_atom": {"mean": -0.039, "standard_error": 0.001, "cells": 6}, "reuss_lower_bound_on_youngs_modulus_gpa": 12.554, "neighbours": {"As": {"Se": {"number": 3.021, "median_distance_angstrom": 2.434}}, "Ge": {"Se": {"number": 4.0, "median_distance_angstrom": 2.383}}, "Sb": {"Se": {"number": 3.233, "median_distance_angstrom": 2.624}}, "Se": {"As": {"number": 0.307, "median_distance_angstrom": 2.434}, "Ge": {"number": 0.406, "median_distance_angstrom": 2.383}, "Sb": {"number": 0.205, "median_distance_angstrom": 2.624}, "Se": {"number": 1.082, "median_distance_angstrom": 2.357}}}, "spectrum": {"note": "Near and below the gap it includes the defect states that so fast a quench leaves.", "photon_energy_ev": [0.5, 1.0, 1.5, 2.0, 2.5, 3.0, 3.5, 4.0, 4.5], "epsilon_2": [0.0, 0.847, 0.58, 1.508, 4.132, 6.43, 7.856, 8.154, 7.887]}, "notes_on_the_results": {"remarks": ["Cell 2 gave no response to a field. Its ε∞ was very uneven or far too large, as a level in the gap can make it, and is left out.", "HSE06's highest filled and lowest empty levels at Γ, which may be a defect's, lie 1.24, 0.52, 1.46, 1.51 eV apart in the cells. It puts the six levels on each side of the gap 0.55 eV further apart, on average, than r²SCAN does.", "The cells' own indices are 2.640, 2.696, 2.740, 2.733, and those cells' mean density is 4.375 g/cm³."]}, "run_times": ["melt and quench on a learned NEP in LAMMPS, and an anneal on PET-MAD-S 1.6, 6 runs (97 to 103 atoms): 1,270 to 1,398 s each on 4 vCPUs (AMD EPYC).", "r²SCAN+rVV10 relaxation in VASP, 6 runs (97 to 103 atoms): 1,250 to 2,064 s each on 16 vCPUs (AMD EPYC, Intel Xeon).", "r²SCAN response to a field in VASP, 4 runs (97 to 103 atoms): 1,626 to 3,257 s each on 16 vCPUs (AMD EPYC, Intel Xeon).", "r²SCAN+rVV10 force constants in VASP, 4 runs (97 to 103 atoms): 561 to 922 s each on 16 vCPUs (AMD EPYC, Intel Xeon).", "r²SCAN+rVV10 elastic constants in VASP, 6 runs (97 to 103 atoms): 805 to 1,512 s each on 16 vCPUs (AMD EPYC).", "HSE06 levels in VASP, 4 runs (97 to 103 atoms): 175 to 288 s each on 16 vCPUs (AMD EPYC, Intel Xeon).", "r²SCAN optical spectrum in VASP, 4 runs (97 to 103 atoms): 428 to 1,453 s each on 16 vCPUs (AMD EPYC, Intel Xeon)."]}